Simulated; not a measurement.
{"formula": "La2RuIr3Si4", "space_group": "P-4m2", "property": "optical response and colour of a metal", "method": {"name": "r²SCAN", "program": "dft", "known_error": "In our tests on 21 metals, its reflectance near 633 nm missed the measured one by 4 percentage points in the median, but by 19 to 28 in copper, TiN and AuAl₂, and in an earlier test by 38 in VN."}, "notes": ["The spectrum is that of independent particles, without local fields or spin–orbit coupling. The free electrons' damping isn't calculated, but taken as 0.1 eV. The transitions between bands are smeared by 0.1 eV, and their lifetimes, which would smooth peaks and dips, are left out.", "A reflectance is a flat surface's at normal incidence, and the colour is that of its mirror reflection in daylight. They and ε are means over polarisations. The film is free-standing and has that mean ε, and the sunlight is AM1.5G. The sphere is far smaller than the wavelength, and a value for a range is a mean over photon energy.", "r²SCAN misplaces the f levels of La, so the transitions from or to them are unreliable.", "The lowest plasmon is taken as the first energy at which ε₁ rises through zero with an ε₂ under 2, or under 5 if that zero is sharp. The strongest peak of energy loss can lie far higher. Over 8 eV ε₁ often grazes zero, so the plasmon can be many eV wide, and another zero could have counted. Its energy hasn't been tested against measurement."], "structure": {"cell": {"a": 4.241, "c": 9.792}, "sites": [["La", "2g", 0, 0.5, 0.2523], ["Ru", "1a", 0, 0, 0], ["Ir", "1b", 0.5, 0.5, 0], ["Ir", "2g", 0, 0.5, 0.6256], ["Si", "1c", 0.5, 0.5, 0.5], ["Si", "1d", 0, 0, 0.5], ["Si", "2g", 0, 0.5, 0.8789]], "relaxed_in": "r²SCAN", "starting_structure": "a calculated one from the Alexandria database"}, "values": {"unscreened_plasma_energy_of_free_electrons_eV": 3.87, "least_unscreened_plasma_energy_over_polarisations_eV": 1.74, "polarisation_of_plasmon_and_onset": "across c", "lowest_plasmon_eV": 16.38, "interband_onset_eV": null, "reflectance_percent": {"450 nm": 47, "550 nm": 47, "633 nm": 50, "650 nm": 51}, "permittivity_at_633_nm": {"ε1": 1.3, "ε2": 17}, "interband_ε2": {"0.5 eV": 45, "0.75 eV": 34, "1 eV": 33, "1.25 eV": 23, "1.5 eV": 19, "2 eV": 16, "3 eV": 12, "5 eV": 9.0}, "colour_CIELAB": {"L*": 75, "a*": 0, "b*": 2, "C*": 2}, "sunlight_absorbed_by_an_opaque_piece_percent": 46, "daylight_through_a_10_nm_film_percent": 28, "width_of_hyperbolic_range_eV": 0.15, "absorption_of_a_small_sphere_in_water_um2_per_um3": {"400 to 700 nm": 16, "700 to 1350 nm": 6.4}, "mean_interband_ε2_from_800_to_2500_nm": 31}, "ground_state": {"method": "r²SCAN", "program": "dft", "energy_above_hull_meV_per_atom": 37, "magnetic_order": "none"}, "notes_on_the_results": {"notes": ["The free electrons' plasma energy is 3.87 eV (4.6 across c and 1.7 along c). The plasmon is given for light polarised across c, where the crystal conducts best. That polarisation's ε₁ first rises through zero at 1.35 eV, but with an ε₂ of 14 that is too damped to count as a plasmon. The lowest zero that is sharp, or has little loss, is the plasmon at 16.38 eV.", "Up to 8 eV, the mean ε₂ of the transitions between bands has a local peak of 9.5 at 5.3 eV. For light polarised across c, the ε₂ of the transitions between bands is already over 1 at 0.3 eV, the lowest energy that is looked at, so no onset is given. A clear window, in which it stays under 1 just above the plasmon, is looked for only where the plasmon lies under 5 eV.", "At 633 nm, by axis, ε is 2.3 + 19i across c and −0.67 + 14i along c.", "The absorption of a small sphere of it in water has no strong, clear peak between 0.5 and 5 eV, but rises to 40 μm² per μm³ by 5 eV. The sphere's plasmon needs ε₁ near −3.5 and a small ε₂.", "From 0.3 eV, the lowest energy that is looked at, to 0.45 eV the crystal is hyperbolic: ε₁ is negative for one polarisation and positive for another, and in both larger in size than ε₂. The loss matters least at 0.35 eV, where ε is −147 + 92i across c and 66 + 52i along c. Its upper end is set by the positive ε₁, and just beyond it ε is 70 + 71i along c.", "The remaining notes are on the crystal's structure and ground state.", "Another structure of this formula, one built by analogy with a form of Nd₂RuRh₃Si₄, in space group P-4m2 too but with its atoms arranged differently, lies 37 meV per atom below the crystal."]}, "run_times": {"this_property": ["r²SCAN single point with independent-particle optics (10 atoms, 384 k-points, 192-point k-mesh for the optics, 153 bands, k·p interpolation between the k-points): 2.4 min on 4 vCPUs (Intel Xeon)."]}}